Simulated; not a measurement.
{"subject": "A step of wet etching: the Si–N bond of Si(NH₂)–NH at a corner of the cage Si₄(NH)₆, whose other corners bear H, attacked in water by OH⁻, with 3 further water molecules", "context": "The cluster is a free molecule that stands for one site of silicon nitride, with no lattice to hold it. The etchant is met in TMAH, KOH and ammonia baths. Clusters and etchants are crossed systematically, so this needn't be a workable etch, and one step's rate isn't a film's etch rate.", "cluster_smiles": "N[Si:1]12N[SiH]3N[SiH](N[SiH](N3)[NH:2]1)N2", "etchant_smiles": "[OH-:3]", "numbered_atoms": "1 is the centre, 2 leaves it, and 3 or an atom like it attacks. Protons on N, O, S and halogens are free to move, so the names are of the starting forms.", "total_charge": -1, "method": {"search": "A learned potential (OrbMol-v2), with a correction for the solvent that we fitted to DFT, searched at random for the complexes, intermediates and saddles, with protons passing directly or by way of the other molecules. It kept only paths on which the named etchant breaks the named bond, though a water may bind the centre too, and which leave the cluster's other bonds whole. So an attack by another of the molecules, on another bond or on a capping group may be faster. Most of that search ran on a quicker network that we taught to copy the potential, which then refined the lowest. All structures are closed shells, so no path by way of radicals, or of the solid's own electrons and holes, was searched.", "structures_and_vibrations": "B3LYP-D4 in PySCF, in a C-PCM continuum of water with SMD's radii (but at least 2 Å for metals), then converged the lowest candidates, followed each saddle downhill to both its ends by relaxations in short steps, and gave the vibrations, by differences of its forces. Its basis is def2-SVP on H to F, and def2-TZVP on heavier atoms without the main groups' f functions, with diffuse functions on N, chalcogens and halogens. Every structure, vibration and energy here is from DFT or beyond. ", "energies": "Final energies are single points by PySCF, in the def2-TZVPD basis with density fitting, in SMD's continuum of water at 25 °C, with SMD18's radii for Br and I and at least 2 Å for each metal. Elements past Kr have def2's scalar-relativistic core potentials, and there is no other relativity, no spin–orbit coupling and no counterpoise correction. The second continuum is C-PCM, with 1.2 times the van der Waals radii (1.32 Å for H, and at least 2.4 Å for metals) and no surface tensions. The values in a vacuum are on the same structures. There most ions with two or more negative charges don't bind their last electrons, which only the basis holds in. CCSD(T) is a composite estimate of its basis limit in a vacuum, with ωB97M-V's solvation energy added: Hartree–Fock in quadruple zeta, MP2's correlation extrapolated from triple and quadruple zeta (both by PySCF), and Psi4's DLPNO-CCSD(T) less its local MP2 in triple zeta, with its normal cut-offs, but for a tight one on pairs and looser ones on triples. The bases are jun-cc-pV(n+d)Z for H, B to F and Al to Cl, cc-pwCVnZ for the d block, and aug-cc-pwCVnZ less its highest diffuse shell for the heavier p block, with core potentials from Cu on. The d block's outer cores and the heavier p block's d shells are correlated, and other cores are frozen. On 14 small reactions of ours, the local approximation was 0.014 eV (0.6% of their mean size) from canonical CCSD(T) on average, and at most 0.04 eV (3%), and bound every complex a little too weakly.", "charges_and_bond_orders": "Charges, Wiberg's bond orders (both in intrinsic atomic orbitals) and frontier levels are ωB97M-V's in SMD. Atoms are numbered by their lines in that point's own structure, and angles are in degrees.", "free_energies": "A free energy adds to each method's energy the zero-point and thermal terms of a rigid rotor and harmonic oscillator, with Grimme's free-rotor entropy for soft modes, at 1 mol/L. Each state is the lowest arrangement that was found for it, with no symmetry number or entropy of conformers, so values are for one bond. Changes of conformer and of hydrogen bonds, the moves of protons away from an intermediate's centre or within the reactants' and products' complexes, and a metal's uptake of water are all taken to be fast.", "barriers_and_rates": "The barrier is the largest rise in free energy along the path, from the separate reactants, their complex, or any intermediate that is reached before that rise's top. B3LYP-D4, with estimated thermal terms, judges which minima off the path are so reached. But where such a minimum seemed deep enough to raise the barrier, and its way in lay within about 30 kJ/mol of that top, ωB97M-V at 25 °C settles it for all methods. Every method's barrier is along the path that is lowest by ωB97M-V, which needn't be its own lowest. Rates are Eyring's, with no tunnelling or recrossing. The continuum is that of pure water at 25 °C at every temperature, which is a rough stand-in for a hot or concentrated bath, and its own entropy is counted in the energy. Bringing molecules together costs a gas's entropy here, so a barrier from the separate reactants probably grows too fast with temperature, by roughly 15 kJ/mol in 100 K, and these rates give no reliable activation energy."}, "known_errors": "These calculations missed their check against measurements, in every method. On 31 measured rates of molecules in water, ωB97M-V's barriers are 13 kJ/mol (17%) off on average, which is over a hundredfold in rate. It orders 49 of 53 clearly different pairs of molecules' rates rightly, but its differences are about as far off as the measured ones are large. Against 19 etch rates of Si, Ge and their compounds, each taken as one site's barrier, it's 27 kJ/mol (30%) off, and orders only 16 of 21 clear pairs rightly, so it doesn't predict selectivities. Its 22 activation energies are 30 kJ/mol (51%) too low on average. No molecule tested an oxidation, fluoride's attack on Si, or any bond of Si or Ge but Si–O, and nothing tested HfO₂, ZrO₂, a low-k film or any III–V compound but AlN. For Si–N bonds, ωB97M-V's barriers are 38 kJ/mol (40%) too low on average against six etch rates of silicon nitride, and they wrongly make it faster than silica in dilute HF. Water's own path also runs in such a bath, so a barrier above water's doesn't mean that this etchant slows the step. In our own tests, three new searches in place of the one, with an earlier and less thorough way of following them up, moved 102 barriers by 4 kJ/mol (6%) on average, 13 of them by over 10, and by at most 26. Converging and vibrating the structures again in a triple-zeta basis on every atom moved 21 smaller cases' barriers by 1.2 kJ/mol (1.4%) on average, and by at most 4. The forces leave out the grid's response. Adding it, on a finer grid, moved 34 structures' free energies by 0.3 kJ/mol on average (0.4% of a typical barrier), and by at most 3.", "separate_reactants": {"about": "The zero of every level is the cluster alone at 1 mol/L, and the etchant together with its waters at 1 mol/L, each in the continuum.", "cluster": {"centre": "Si2", "centre's_charge": 1.72, "centre's_neighbours": [{"atoms": "Si2–N10", "group": "NH(Si), which leaves", "length_ang": 1.747, "bond_order": 0.74, "charge": -1.2, "hydrogen_bonds_accepted": 0}, {"atoms": "Si2–N1", "group": "NH₂", "length_ang": 1.701, "bond_order": 0.87, "charge": -1.03, "hydrogen_bonds_accepted": 0, "angle_from_the_leaving_atom": 111}, {"atoms": "Si2–N3", "group": "NH(Si)", "length_ang": 1.753, "bond_order": 0.73, "charge": -1.2, "hydrogen_bonds_accepted": 0, "angle_from_the_leaving_atom": 109}, {"atoms": "Si2–N11", "group": "NH(Si)", "length_ang": 1.746, "bond_order": 0.74, "charge": -1.21, "hydrogen_bonds_accepted": 0, "angle_from_the_leaving_atom": 104}], "highest_filled_eV": -9.176, "lowest_empty_eV": 0.731}, "etchant_with_its_waters": {"molecules": "OH⁻ + 3 H₂O", "highest_filled_eV": -9.85}}, "mechanism": "associative: the centre takes a new group, and the bond breaks afterwards", "lowest_path_found": [{"point": "the reactants' complex", "molecules": "Si₄H₁₁N₇ + OH⁻ + 3 H₂O", "free_energy_at_25_C_kJ_per_mol": {"ωB97M-V": 27.5, "PBE0-D3(BJ)": 22.4, "r²SCAN-D4": 20.2, "LC-ωPBE-D3(BJ)": 31.1, "ωB97M-V in C-PCM": 28.7}, "energy_without_thermal_terms_by_ωB97M-V_kJ_per_mol": -51.8, "centre": "Si2", "centre's_charge": 1.72, "centre's_neighbours": [{"atoms": "Si2–N10", "group": "NH(Si), which leaves", "length_ang": 1.742, "bond_order": 0.74, "charge": -1.21, "hydrogen_bonds_accepted": 0}, {"atoms": "Si2–N1", "group": "NH₂", "length_ang": 1.717, "bond_order": 0.83, "charge": -1.0, "hydrogen_bonds_accepted": 1, "angle_from_the_leaving_atom": 109}, {"atoms": "Si2–N3", "group": "NH(Si)", "length_ang": 1.741, "bond_order": 0.75, "charge": -1.2, "hydrogen_bonds_accepted": 0, "angle_from_the_leaving_atom": 109}, {"atoms": "Si2–N11", "group": "NH(Si)", "length_ang": 1.744, "bond_order": 0.75, "charge": -1.2, "hydrogen_bonds_accepted": 0, "angle_from_the_leaving_atom": 105}]}, {"point": "saddle 1", "what": "Between the two ends of its descents, Si2–O12 forms.", "unstable_mode_per_cm": "142i", "that_mode_mostly_changes": ["Si2–O12"], "free_energy_at_25_C_kJ_per_mol": {"ωB97M-V": 51.0, "PBE0-D3(BJ)": 54.5, "r²SCAN-D4": 48.4, "LC-ωPBE-D3(BJ)": 55.1, "ωB97M-V in C-PCM": 53.7}, "energy_without_thermal_terms_by_ωB97M-V_kJ_per_mol": -25.9, "centre": "Si2", "centre's_charge": 1.68, "centre's_neighbours": [{"atoms": "Si2–N10", "group": "NH(Si), which leaves", "length_ang": 1.784, "bond_order": 0.66, "charge": -1.15, "hydrogen_bonds_accepted": 1}, {"atoms": "Si2–N1", "group": "NH₂", "length_ang": 1.707, "bond_order": 0.86, "charge": -1.02, "hydrogen_bonds_accepted": 0, "angle_from_the_leaving_atom": 120}, {"atoms": "Si2–N3", "group": "NH(Si)", "length_ang": 1.755, "bond_order": 0.73, "charge": -1.19, "hydrogen_bonds_accepted": 0, "angle_from_the_leaving_atom": 109}, {"atoms": "Si2–N11", "group": "NH(Si)", "length_ang": 1.78, "bond_order": 0.69, "charge": -1.2, "hydrogen_bonds_accepted": 0, "angle_from_the_leaving_atom": 100}, {"atoms": "Si2–O12", "group": "OH", "length_ang": 2.488, "bond_order": 0.17, "charge": -0.95, "hydrogen_bonds_accepted": 2, "angle_from_the_leaving_atom": 77}]}, {"point": "intermediate 1", "what": "an adduct", "molecules": "Si₄H₁₂N₇O⁻ + 3 H₂O", "free_energy_at_25_C_kJ_per_mol": {"ωB97M-V": 24.5, "PBE0-D3(BJ)": 25.4, "r²SCAN-D4": 19.9, "LC-ωPBE-D3(BJ)": 26.4, "ωB97M-V in C-PCM": 27.7}, "energy_without_thermal_terms_by_ωB97M-V_kJ_per_mol": -59.4, "centre": "Si2", "centre's_charge": 1.67, "centre's_neighbours": [{"atoms": "Si2–N10", "group": "NH(Si), which leaves", "length_ang": 1.792, "bond_order": 0.68, "charge": -1.18, "hydrogen_bonds_accepted": 0}, {"atoms": "Si2–N1", "group": "NH₂", "length_ang": 1.735, "bond_order": 0.82, "charge": -1.02, "hydrogen_bonds_accepted": 0, "angle_from_the_leaving_atom": 125}, {"atoms": "Si2–N3", "group": "NH(Si)", "length_ang": 1.81, "bond_order": 0.64, "charge": -1.16, "hydrogen_bonds_accepted": 1, "angle_from_the_leaving_atom": 112}, {"atoms": "Si2–N11", "group": "NH(Si)", "length_ang": 1.921, "bond_order": 0.53, "charge": -1.15, "hydrogen_bonds_accepted": 1, "angle_from_the_leaving_atom": 92}, {"atoms": "Si2–O12", "group": "OH", "length_ang": 1.84, "bond_order": 0.5, "charge": -0.93, "hydrogen_bonds_accepted": 1, "angle_from_the_leaving_atom": 87}]}, {"point": "saddle 2", "what": "Between the two ends of its descents, Si2–N10 breaks and H25 moves from O14 to N10.", "unstable_mode_per_cm": "1098i", "that_mode_mostly_changes": ["N10–H25", "O14–H25"], "free_energy_at_25_C_kJ_per_mol": {"ωB97M-V": 37.6, "PBE0-D3(BJ)": 33.6, "r²SCAN-D4": 25.1, "LC-ωPBE-D3(BJ)": 35.4, "ωB97M-V in C-PCM": 43.1}, "energy_without_thermal_terms_by_ωB97M-V_kJ_per_mol": -37.4, "centre": "Si2", "centre's_charge": 1.67, "centre's_neighbours": [{"atoms": "Si2–N10", "group": "NH(Si), which leaves", "length_ang": 2.011, "bond_order": 0.45, "charge": -1.07, "hydrogen_bonds_accepted": 1}, {"atoms": "Si2–N1", "group": "NH₂", "length_ang": 1.729, "bond_order": 0.83, "charge": -1.02, "hydrogen_bonds_accepted": 0, "angle_from_the_leaving_atom": 87}, {"atoms": "Si2–N3", "group": "NH(Si)", "length_ang": 1.8, "bond_order": 0.65, "charge": -1.17, "hydrogen_bonds_accepted": 1, "angle_from_the_leaving_atom": 91}, {"atoms": "Si2–N11", "group": "NH(Si)", "length_ang": 1.782, "bond_order": 0.69, "charge": -1.19, "hydrogen_bonds_accepted": 0, "angle_from_the_leaving_atom": 90}, {"atoms": "Si2–O12", "group": "OH", "length_ang": 1.809, "bond_order": 0.53, "charge": -0.92, "hydrogen_bonds_accepted": 1, "angle_from_the_leaving_atom": 177}], "other_changing_bonds": [{"atoms": "N10–H25", "length_ang": 1.291, "bond_order": 0.44}, {"atoms": "O14–H25", "length_ang": 1.236, "bond_order": 0.42}]}, {"point": "the products' complex", "molecules": "Si₄H₁₂N₇O⁻ + 3 H₂O", "free_energy_at_25_C_kJ_per_mol": {"ωB97M-V": -91.5, "PBE0-D3(BJ)": -88.5, "r²SCAN-D4": -101.1, "LC-ωPBE-D3(BJ)": -86.5, "ωB97M-V in C-PCM": -88.0}, "energy_without_thermal_terms_by_ωB97M-V_kJ_per_mol": -155.9, "centre": "Si2", "centre's_charge": 1.74, "centre's_neighbours": [{"atoms": "Si2–N10", "group": "NH₂(Si), which leaves", "length_ang": 5.471, "bond_order": 0, "charge": -1.04, "hydrogen_bonds_accepted": 0}, {"atoms": "Si2–N1", "group": "NH₂", "length_ang": 1.731, "bond_order": 0.79, "charge": -1.06, "hydrogen_bonds_accepted": 0}, {"atoms": "Si2–N3", "group": "NH(Si)", "length_ang": 1.748, "bond_order": 0.72, "charge": -1.2, "hydrogen_bonds_accepted": 0}, {"atoms": "Si2–N11", "group": "NH(Si)", "length_ang": 1.757, "bond_order": 0.71, "charge": -1.21, "hydrogen_bonds_accepted": 0}, {"atoms": "Si2–O12", "group": "O", "length_ang": 1.611, "bond_order": 0.89, "charge": -1.05, "hydrogen_bonds_accepted": 3}]}], "barrier": {"at_25_C_kJ_per_mol": {"ωB97M-V": 51.0, "PBE0-D3(BJ)": 54.5, "r²SCAN-D4": 48.4, "LC-ωPBE-D3(BJ)": 55.1, "ωB97M-V in C-PCM": 53.7}, "range_over_the_methods_kJ_per_mol": 6.7, "that_range_as_percent_of_ωB97M-V's_barrier": 13, "by_ωB97M-V_it_runs": "from the separate reactants to saddle 1", "its_parts_by_ωB97M-V_kJ_per_mol": {"energy_in_a_vacuum": -74.0, "the_continuum": 48.1, "zero_point_energy": 17.1, "thermal_enthalpy": -3.9, "minus_T_times_entropy": 63.8}, "the_same_rise_by_the_structures'_B3LYP-D4_kJ_per_mol": 54.2}, "rates": [{"celsius": 25, "barrier_by_ωB97M-V_kJ_per_mol": 51.0, "log10_of_the_rate_per_second_with_1_mol_per_L_of_etchant": {"ωB97M-V": 3.9, "PBE0-D3(BJ)": 3.3, "r²SCAN-D4": 4.3, "LC-ωPBE-D3(BJ)": 3.1, "ωB97M-V in C-PCM": 3.4}, "log10_of_the_dilute_rate_constant_from_the_separate_reactants_by_ωB97M-V_L_per_mol_s": 3.9}, {"celsius": 80, "barrier_by_ωB97M-V_kJ_per_mol": 62.6, "log10_of_the_rate_per_second_with_1_mol_per_L_of_etchant": {"ωB97M-V": 3.6, "PBE0-D3(BJ)": 3.1, "r²SCAN-D4": 4.0, "LC-ωPBE-D3(BJ)": 3.0, "ωB97M-V in C-PCM": 3.2}}], "net_reaction": {"about": "That bond's reaction with the neutral reagent, between separate molecules in the continuum with no explicit water, each at 1 mol/L but for water, which is pure. Against eight measured equilibria, ωB97M-V's net reactions are 28 kJ/mol (109%) too favourable for the four in which HF replaces a borate's OH, and 6 (47%) off on average for the rest.", "smiles": "N[Si]12N[SiH]3N[SiH](N[SiH](N3)N1)N2 + O >> N[SiH]1N[SiH]2N[SiH](N1)N[Si](N)(O)N2", "free_energy_at_25_C_kJ_per_mol": {"ωB97M-V": -81.3, "PBE0-D3(BJ)": -84.1, "r²SCAN-D4": -91.8, "LC-ωPBE-D3(BJ)": -79.4, "CCSD(T)": -81.8, "ωB97M-V in C-PCM": -83.7}, "energy_without_thermal_terms_by_ωB97M-V_kJ_per_mol": -112.5}, "starts_in_the_search": 9824, "series": ["SiR with three bridges to the cage Si₄(NH)₆, in which what changes is the group R on the centre", "Si(NH₂)–NH at a corner of the cage Si₄(NH)₆, whose other corners bear H with each etchant"], "structures_ang": {"the separate cluster": ["N 1.506 0.786 -2.602", "Si 0.681 0.281 -1.203", "N 1.225 1.241 0.159", "Si 0.375 0.942 1.651", "N 0.549 -0.749 2.038", "Si 0.028 -1.826 0.765", "N -1.650 -1.465 0.484", "Si -1.979 0.188 0.040", "N -1.327 1.165 1.329", "N -1.042 0.502 -1.391", "N 0.853 -1.385 -0.711", "H 1.248 0.408 -3.512", "H 2.505 0.980 -2.561", "H 1.333 2.236 -0.056", "H 0.850 1.814 2.743", "H 1.448 -1.011 2.452", "H 0.277 -3.238 1.115", "H -2.102 -2.154 -0.122", "H -3.419 0.436 -0.168", "H -1.909 1.176 2.172", "H -1.276 1.379 -1.864", "H 1.824 -1.706 -0.758"], "the reactants' complex": ["N -0.198 0.536 -2.717", "Si 0.579 -0.114 -1.331", "N -0.403 -1.363 -0.618", "Si 0.218 -1.997 0.875", "N 1.803 -2.633 0.526", "Si 2.921 -1.484 -0.159", "N 3.050 -0.148 0.951", "Si 1.526 0.614 1.329", "N 0.442 -0.634 1.958", "N 0.837 1.153 -0.164", "N 2.143 -0.845 -1.577", "O -1.612 2.697 0.461", "O -2.677 1.663 -1.672", "O -2.131 0.715 2.072", "O -3.444 -0.483 -0.075", "H 0.224 1.364 -3.139", "H -0.457 -0.119 -3.455", "H -1.399 -1.116 -0.572", "H -0.671 -3.015 1.467", "H 1.792 -3.540 0.051", "H 4.231 -2.096 -0.452", "H 3.641 -0.316 1.769", "H 1.689 1.682 2.333", "H 0.659 -0.911 2.920", "H 0.017 1.767 -0.002", "H 2.755 -0.255 -2.148", "H -1.867 3.596 0.711", "H -2.292 2.136 -0.852", "H -1.881 1.282 -2.109", "H -1.943 1.535 1.497", "H -1.272 0.232 2.090", "H -3.252 0.238 -0.722", "H -3.028 -0.142 0.753"], "saddle 1": ["N -0.456 -0.446 -2.583", "Si -0.004 -0.513 -0.939", "N -0.419 -1.905 0.047", "Si 0.383 -2.043 1.576", "N 2.091 -2.167 1.257", "Si 2.733 -0.837 0.325", "N 2.447 0.620 1.244", "Si 0.764 0.884 1.592", "N 0.122 -0.528 2.427", "N -0.068 0.958 0.068", "N 1.759 -0.707 -1.090", "O -2.448 -0.082 -0.755", "O -2.612 2.290 -1.897", "O -2.783 -0.196 1.862", "O 0.252 3.098 -1.661", "H 0.262 -0.417 -3.302", "H -1.342 -0.059 -2.886", "H -1.434 -1.985 0.124", "H -0.117 -3.184 2.369", "H 2.382 -3.089 0.922", "H 4.170 -1.024 0.036", "H 3.064 0.764 2.047", "H 0.562 2.087 2.423", "H 0.355 -0.562 3.424", "H -1.044 1.219 0.223", "H 2.140 -0.047 -1.773", "H -2.945 -0.738 -1.264", "H -2.562 1.371 -1.473", "H -1.691 2.612 -1.897", "H -2.701 -0.177 0.854", "H -1.857 -0.303 2.167", "H 0.264 2.326 -1.024", "H 0.730 2.780 -2.441"], "intermediate 1": ["N -0.606 1.315 -2.339", "Si -0.355 0.980 -0.655", "N -1.235 -0.337 0.223", "Si -0.441 -1.126 1.546", "N 0.865 -2.076 0.903", "Si 2.000 -1.105 -0.001", "N 2.701 0.052 1.097", "Si 1.486 1.120 1.749", "N 0.264 0.124 2.557", "N 0.709 1.916 0.441", "N 1.085 -0.196 -1.141", "O -1.687 2.180 -0.242", "O -1.991 -2.340 -1.597", "O -1.966 2.050 2.494", "O 0.373 -1.996 -3.066", "H -1.279 1.992 -2.680", "H -0.135 0.815 -3.085", "H -2.149 0.013 0.516", "H -1.387 -1.953 2.327", "H 0.572 -2.938 0.437", "H 3.041 -1.966 -0.612", "H 3.336 -0.336 1.799", "H 2.067 2.053 2.738", "H 0.561 -0.218 3.476", "H 0.254 2.775 0.754", "H 1.723 0.389 -1.689", "H -2.505 2.019 -0.733", "H -1.228 -2.329 -2.216", "H -1.741 -1.634 -0.940", "H -1.941 2.145 1.507", "H -1.242 1.405 2.668", "H 0.229 -1.486 -3.876", "H 0.620 -1.306 -2.359"], "saddle 2": ["N 0.864 1.892 1.799", "Si 0.870 0.808 0.451", "N -0.297 0.945 -0.912", "Si -0.843 -0.488 -1.713", "N 0.552 -1.515 -1.976", "Si 1.419 -2.020 -0.531", "N 0.228 -2.842 0.438", "Si -1.100 -1.800 0.849", "N -1.885 -1.361 -0.632", "N -0.434 -0.312 1.496", "N 1.953 -0.595 0.274", "O 2.105 1.818 -0.401", "O -2.622 2.272 0.055", "O -2.301 1.096 2.453", "O 2.454 0.589 -2.860", "H 1.408 2.749 1.804", "H 0.107 -0.544 2.337", "H 0.060 1.622 -1.590", "H -1.515 -0.171 -2.990", "H 0.357 -2.291 -2.617", "H 2.548 -2.907 -0.878", "H 0.597 -3.388 1.220", "H -2.026 -2.450 1.802", "H -2.818 -0.960 -0.512", "H -1.398 0.407 1.966", "H 2.877 -0.300 -0.046", "H 1.876 2.757 -0.449", "H -1.823 1.842 -0.344", "H -2.620 1.882 0.972", "H 0.170 1.867 2.539", "H -2.993 0.476 2.724", "H 2.378 1.096 -2.014", "H 1.852 -0.174 -2.714"]}, "run_times": ["search by a learned potential (OrbMol-v2) plus a model of solvation (33 atoms): 793 s on 32 vCPUs (AMD EPYC).", "convergence of saddles, with the descents to their ends, by B3LYP-D4 in C-PCM water, in PySCF, 2 runs (33 atoms): 1,101 to 1,670 s each on 16 vCPUs (AMD EPYC).", "relaxation of the lowest candidates by B3LYP-D4 in C-PCM water, in PySCF, 3 runs (33 atoms): 675 to 734 s each on 16 vCPUs (AMD EPYC).", "vibrations by B3LYP-D4 in C-PCM water, in PySCF, 5 runs (33 atoms): 1,369 to 1,764 s each on 32 vCPUs (AMD EPYC, Intel Xeon).", "search by a learned potential (OrbMol-v2) plus a model of solvation, 3 runs (11 to 25 atoms): 84 to 515 s each on 16 vCPUs (AMD EPYC).", "relaxation of the lowest candidates by B3LYP-D4 in C-PCM water, in PySCF, 2 runs (22 to 25 atoms): 263 to 384 s each on 8 vCPUs (AMD EPYC).", "vibrations by B3LYP-D4 in C-PCM water, in PySCF, 2 runs (22 to 25 atoms): 572 to 1,390 s each on 16 vCPUs (AMD EPYC, Intel Xeon).", "relaxation of the lowest candidates by B3LYP-D4 in C-PCM water, in PySCF, 2 runs (3 to 11 atoms): 17 to 108 s each on 4 vCPUs (AMD EPYC).", "vibrations by B3LYP-D4 in C-PCM water, in PySCF, 2 runs (3 to 11 atoms): 7 to 101 s each on 4 vCPUs (AMD EPYC).", "search by a learned potential (OrbMol-v2) plus a model of solvation (3 atoms): 10 s on 4 vCPUs (AMD EPYC).", "def2-TZVPD single points in PySCF, in four functionals in SMD water, and in ωB97M-V also in C-PCM and a vacuum, 5 runs (33 atoms): 819 to 1,486 s each on 8 vCPUs (AMD EPYC, Intel Xeon).", "def2-TZVPD single points in PySCF, in four functionals in SMD water, and in ωB97M-V also in C-PCM and a vacuum, 4 runs (3 to 25 atoms): 18 to 1,050 s each on 4 vCPUs (AMD EPYC)."]}